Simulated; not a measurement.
{"formula": "Cr5Co6Ru", "space_group": "Cmmm", "property": "electric field gradients and quadrupole couplings", "method": {"name": "r²SCAN", "program": "dft", "known_error": "In our tests on 74 crystals, none a known magnet or with a U, 83 quadrupole couplings lay typically 10% from the measured ones, but small ones can be far off, and in four salts with nearly degenerate d orbitals Fe's Mössbauer splittings were mostly 1.6 to 3 times too large."}, "notes": ["The gradients are for atoms at rest. Vzz is the tensor's principal value of largest size. A coupling is the size of eQVzz/h, for the isotope's tabulated quadrupole moment Q (Stone, IAEA, INDC(NDS)-0833, 2021). A site's number counts its element's sites in the structure's order.", "The gradients are those of the magnetic state, whose order, uneven filling of the orbitals or slight distortion can give a site a gradient or an asymmetry that the structure's symmetry forbids. Where it makes a site's atoms differ, the largest is given. An NQR line leaves out the hyperfine field of that order, which would split it.", "The remaining notes are on the crystal's structure and ground state.", "r²SCAN puts the magnetic metals Cr, Fe and Co too low in energy beside many of their compounds, so one that has been made can seem unstable, most of all where that element is among its competing phases.", "r²SCAN can give a metal moments that are too large, or that the real one lacks, and can choose the wrong order."], "caution": "Some of these results are doubtful; see the notes after them.", "structure": {"cell": {"a": 4.048, "b": 12.141, "c": 5.721}, "sites": [["Cr", "2a", 0, 0, 0], ["Cr", "4i", 0, 0.3323, 0], ["Cr", "4j", 0, 0.3306, 0.5], ["Co", "4l", 0, 0.5, 0.2483], ["Co", "8n", 0, 0.1666, 0.2477], ["Ru", "2d", 0, 0, 0.5]], "relaxed_in": "r²SCAN", "starting_structure": "a calculated one from the Alexandria database"}, "values": {"sites": {"Cr1": {"Vzz_1e21_V_per_m2": 0.27, "asymmetry": 0.85, "isotope": "53Cr", "quadrupole_coupling_size_MHz": 0.973, "highest_NQR_line_MHz": 0.542}, "Cr2": {"Vzz_1e21_V_per_m2": -0.17, "asymmetry": 0.38, "isotope": "53Cr", "quadrupole_coupling_size_MHz": 0.617, "highest_NQR_line_MHz": 0.316}, "Cr3": {"Vzz_1e21_V_per_m2": 0.23, "asymmetry": 0.74, "isotope": "53Cr", "quadrupole_coupling_size_MHz": 0.842, "highest_NQR_line_MHz": 0.458}, "Co1": {"Vzz_1e21_V_per_m2": -0.43, "asymmetry": 0.96, "Vzz_axis": "along b", "isotope": "59Co", "quadrupole_coupling_size_MHz": 4.38, "highest_NQR_line_MHz": 0.845}, "Co2": {"Vzz_1e21_V_per_m2": 0.28, "asymmetry": 0.11, "Vzz_axis": "at 20° to its shortest bond (to Cr)", "isotope": "59Co", "quadrupole_coupling_size_MHz": 2.81, "highest_NQR_line_MHz": 0.601}, "Ru": {"Vzz_1e21_V_per_m2": 0.52, "asymmetry": 0.55, "isotope": "101Ru", "quadrupole_coupling_size_MHz": 5.75, "highest_NQR_line_MHz": 1.64}}}, "ground_state": {"method": "r²SCAN", "program": "dft", "energy_above_hull_meV_per_atom": 181, "magnetic_order": "ferromagnetic"}, "notes_on_the_results": {"notes": ["By Löwdin's projections, Co1's d orbitals hold 7.71 electrons, and dxy + dx²−y² − (dxz + dyz)/2 − dz² is −0.07, with z along the axis of Vzz; Co2's d orbitals hold 7.73 electrons, and dxy + dx²−y² − (dxz + dyz)/2 − dz² is +0.05, with z along the axis of Vzz. These counts move charge from anions to cations, so they compare only between sites with like neighbours, and to about 0.03 electron. A positive imbalance makes Vzz more positive, but uneven p orbitals, which aren't counted, often outweigh it.", "At Cr1, Cr2, Cr3 and Ru, a coarser mesh of k-points may change the gradient by up to a quarter, or by 0.04 × 10²¹ V/m² where it is small.", "Where the asymmetry is near 1, Vzz's sign and axis say little.", "The remaining notes are on the crystal's structure and ground state.", "The crystal's relaxation moved far from the starting structure.", "The crystal's relaxation began in space group P2/m with 12 atoms in the primitive cell, and ended within 0.03 Å of the higher symmetry of space group Cmmm.", "The ground state leaves out spin–orbit coupling, which is strong on Ru, and can change or remove the moments, and with them the order and any gap."]}, "run_times": {"this_property": ["r²SCAN single point with electric field gradients, 2 runs (12 atoms, spin-polarised): 42 s (576 k-points) and 97 s (1,344 k-points) on 16 vCPUs.", "r²SCAN single point (12 atoms, 600 k-points, spin-polarised): 2.0 min on 16 vCPUs (Intel Xeon).", "Together these used 70 vCPU-minutes."]}}